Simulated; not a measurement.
{"formula": "Mn4Co3Ru", "space_group": "Pmmm", "property": "orbital make-up of the electronic states", "method": {"name": "r²SCAN, with Löwdin's projections of the states", "program": "our DFT code", "known_error": "In our tests on 61 crystals, our DFT code and VASP agreed within 0.05 eV on a centre and 1 point on a share nine times in ten, but another choice of orbitals often changes a share by 10 to 60% of itself, and typically moves a centre by 0.1 eV, or by 0.3 for an early metal's d and 0.7 for a metal's p."}, "notes": ["Our DFT code projects the states on free atoms' orbitals, made orthogonal by Löwdin's method, and our own script averages over energy, so counts and shares are approximate.", "A shell's centre is the mean energy of the middle 80% of its filled states, over all its element's atoms, and its marks are the means around their 10% and 90% points. Its count includes its share of the bonds, so a formally empty shell has one too.", "Energies are from the Fermi level, and states are counted down to −12 eV. A shell may have gaps between its marks, so its centre is a mean and needn't be a level. Weight in a distant band can pull a mark far out, and the centre too.", "Densities of states are of both spins, and are converged to about 5%, except beside narrow peaks and in dips. Those at the Fermi level are averaged over about 0.1 eV, so beside a steep edge they take in its tail.", "The rest of the states lies in shells that aren't named, such as most elements' outer s, or in no orbital, as between the atoms. Most metals' empty p shells aren't projected on, so their neighbours' counts and shares take in part of that weight.", "The remaining notes are on the crystal's structure and ground state.", "r²SCAN puts the magnetic metals Cr, Fe and Co too low in energy beside many of their compounds, so one that has been made can seem unstable, most of all where that element is among its competing phases.", "r²SCAN can give a metal moments that are too large, or that the real one lacks, and can choose the wrong order.", "r²SCAN's large moments on Mn made several metals' volumes over 5% too large in our tests."], "values": {"filled_shells": {"Mn 3d": {"electrons_per_atom": 5.7, "centre_eV": -2.21, "lower_mark_eV": -4.3, "upper_mark_eV": -0.6}, "Co 3d": {"electrons_per_atom": 7.9, "centre_eV": -1.77, "lower_mark_eV": -3.7, "upper_mark_eV": -0.6}, "Ru 4d": {"electrons_per_atom": 7.4, "centre_eV": -2.9, "lower_mark_eV": -4.8, "upper_mark_eV": -0.5}}, "states_at_the_fermi_level_per_eV_per_atom": 0.76, "mean_states_per_eV_per_atom_in_ranges_from_the_fermi_level": {"−1.5 to 0 eV": 1.99, "−0.3 to 0 eV": 0.93, "0 to 0.3 eV": 0.6, "0 to 1.5 eV": 0.38}, "shares_at_the_fermi_level_percent": {"Mn 3d": 37, "Co 3d": 29, "Ru 4d": 22, "the rest": 12}, "states_at_the_fermi_level_per_eV_per_atom_of_its_element": {"Mn 3d": 0.56, "Co 3d": 0.6, "Ru 4d": 1.32}}, "structure": {"cell": {"a": 2.869, "b": 4.099, "c": 8.173}, "sites": [["Mn", "1a", 0, 0, 0], ["Mn", "1c", 0, 0, 0.5], ["Mn", "2r", 0, 0.5, 0.2412], ["Co", "1f", 0.5, 0.5, 0], ["Co", "2s", 0.5, 0, 0.2484], ["Ru", "1h", 0.5, 0.5, 0.5]], "relaxed_in": "r²SCAN", "starting_structure": "a calculated one from the Alexandria database"}, "ground_state": {"method": "r²SCAN", "program": "our DFT code", "energy_above_hull_meV_per_atom": 88, "magnetic_order": "ferromagnetic"}, "notes_on_the_results": {"notes": ["Within 1.5 eV of the Fermi level the density of states, per eV and atom and averaged over about 0.1 eV, is highest (2.97) at −1.00 eV. It stays above half of that from −1.73 to −0.53 eV, which reaches beyond those 1.5 eV. Within 1.5 eV of the Fermi level it is lowest (0.25) at +1.20 eV."]}, "run_times": {"this_property": ["Our DFT code, r²SCAN single point with density of states (8 atoms, 540 k-points, 2,944-point k-mesh for the density of states, spin-polarised): 61 s on 16 vCPUs (AMD EPYC)."]}}